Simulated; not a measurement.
{"material": "amorphous SiO₂/largely crystalline HfO₂ with an oxide layer of 50% Li and 50% Sc", "family": "dipole layers between amorphous silica and largely crystalline hafnia", "design": {"dopant": "Sc", "codopant": "Li", "share": 50}, "added_cations_1e14_per_cm2": {"Li": 3.63, "Sc": 3.63}, "method": "Learned potentials made this structure. NEP89 quenched the two films, and PET-MAD relaxed them, and then, with every mass set to 25 u, melted the middle of the stack at 5000 K, held it at 3200 K for 4.5 ps, cooled it to 1400 K in 9 ps and then to 100 K, and relaxed it. r²SCAN at 500 eV (PAW, Γ point, dipole correction) then relaxed it for up to 12 steps, towards 0.12 eV/Å. Atoms tagged 0 stayed where the potentials put them, and those tagged 2 moved as one body. The undoped stacks' and crystalline oxides' values were calculated beforehand in the DFT code, with the same PAW files. A threshold shift is the vacuum step of a blank, which is the same stack with a layer of HfO₂, less this stack's.", "check_against_measurements": "This method missed its check: for six elements, differences between mean shifts were 0.32 V off, where 0.25 was allowed and predicting no change gives 0.44. That supports a large change's direction, and not its size. The other quantities are unchecked. No measured shift was compared for Li. Measured with Sc alone, in other stacks: −0.05 V for a whole film of its oxide, with fixed charge taken out (Adachi et al., ECS Transactions 11(4), 157, 2007).", "limits": "There is no silicon channel, gate metal or fixed charge, and the layer was put at the interface by hand. The potentials have no explicit long-range electrostatics. PET-MAD's energies favour large dipoles more than r²SCAN's do, so it probably exaggerates differences between layers. The slab's free faces can set its gap. The melt's height is fixed by an assumed volume for each oxide, which the added thickness mostly repeats.", "note": "This is one small glass. Its step scatters from glass to glass by 0.6 to 1.2 V, depending on the layer, so only the mean of many is a prediction. A state's shares are as the DFT code divides it among the atoms, and another division would give other shares.", "zero_of_the_shifts": "The blank only adds HfO₂ to HfO₂, which should shift nothing, yet its vacuum step lies 0.26 ± 0.05 V from that of the stack with no layer, for an unknown cause. So the zero of these shifts is unsure by about that much, and those from the blank were mostly more negative than the measured ones.", "threshold_shift_of_all_cells_V": {"mean": -0.654, "standard_error": 0.082, "cells": 128, "mean_from_the_stack_with_no_layer": -0.389}, "r2SCAN": {"vacuum_step_hafnia_less_silica_eV": -0.62, "slab_gap_eV": 4.465, "highest_filled_state_shares": {"O": 0.94, "Si": 0.02, "Hf": 0.04, "Sc": 0.01, "Li": 0.0}, "lowest_empty_state_shares": {"O": 0.4, "Si": 0.0, "Hf": 0.59, "Sc": 0.01, "Li": 0.0}, "threshold_shift_V": -0.525, "largest_force_left_eV_per_angstrom": 0.089, "dopants": {"Li": {"effective_coordination_number": 2.61, "oxygen_bond_angstrom": 1.898, "share_of_its_oxygens_on_Si": 0.8, "share_of_its_oxygens_on_Hf": 0.5}, "Sc": {"effective_coordination_number": 5.26, "oxygen_bond_angstrom": 2.092, "share_of_its_oxygens_on_Si": 0.29, "share_of_its_oxygens_on_Hf": 0.86}}, "Si_O_Si_bridges": 41, "oxygens_on_one_Si": 14, "O_O_bonds": 0}, "structure_from_the_learned_potentials": {"cell_angstrom": [10.5, 10.5, 28.0], "elements": "O O O O O O O O O Si O O Si Si O Si Si Si O O O O O O O Si O O O O O Si O O O O O O O O O O Si Si Si O Si O O O Si O O O Si Si O O Si Si Si O Si O Si Si O O Si O Si Si O Hf O O Hf Hf Hf O O Hf Hf O O O O Hf O O O O Hf Hf Hf Hf Hf O O O O Hf Hf O O O Hf O Hf O O O Hf Hf O O Hf O O Hf O Hf O O O Hf Hf O O O O O O Hf O O O O O O O O O O Sc O O O Li Li O Sc Li O O Sc Sc O Li O", "tags": "0110111011010100010100100010011100100001110011011111110100010000010011112111221212211112112211111122211222221222112122222212122111112212221211111111111111111111", "positions_angstrom": [[2.528, 2.356, 7.988], [3.257, 8.818, 10.893], [7.308, 6.867, 9.712], [9.384, 2.866, 5.715], [9.417, 2.686, 11.096], [5.149, 8.568, 16.486], [8.036, 6.258, 12.181], [5.701, 1.542, 8.373], [4.43, 1.902, 10.673], [1.995, 8.022, 10.167], [9.777, 0.232, 5.984], [1.6, 6.753, 11.078], [1.121, 2.605, 8.762], [1.896, 8.597, 15.147], [4.651, 5.591, 5.445], [5.046, 5.304, 8.599], [5.757, 1.38, 6.76], [9.793, 9.439, 10.007], [10.267, 6.33, 7.8], [1.103, 4.117, 11.32], [6.161, 8.542, 8.103], [0.676, 4.146, 8.605], [10.136, 5.71, 15.454], [8.3, 8.687, 6.433], [2.06, 7.514, 8.586], [2.782, 2.344, 6.369], [5.002, 8.0, 13.0], [6.246, 7.569, 5.66], [6.214, 5.723, 7.568], [0.954, 9.336, 10.186], [2.855, 7.364, 14.814], [1.832, 5.4, 11.969], [2.756, 3.814, 5.681], [6.211, 10.37, 6.286], [7.049, 1.912, 10.574], [10.495, 1.789, 7.92], [9.468, 9.701, 8.439], [2.093, 6.323, 6.276], [4.251, 1.66, 6.147], [5.813, 8.822, 10.661], [1.242, 1.904, 10.241], [9.384, 8.013, 10.617], [6.706, 8.83, 6.606], [8.045, 3.649, 6.301], [4.67, 8.999, 11.808], [9.067, 0.106, 10.844], [3.29, 5.213, 6.264], [1.088, 5.492, 13.395], [0.297, 8.557, 14.924], [4.786, 6.646, 9.489], [4.576, 1.622, 12.304], [5.559, 3.99, 9.46], [8.216, 1.378, 13.046], [3.395, 5.104, 12.148], [1.117, 7.121, 7.315], [8.371, 1.468, 11.438], [1.428, 1.684, 5.72], [7.371, 4.934, 5.473], [9.78, 4.975, 8.567], [0.483, 2.651, 11.558], [6.162, 5.963, 5.962], [6.855, 2.518, 6.325], [9.676, 9.382, 6.868], [8.59, 4.231, 7.741], [10.389, 1.69, 6.289], [6.009, 7.751, 9.478], [3.717, 4.89, 7.794], [0.492, 8.458, 6.623], [0.084, 4.666, 14.348], [9.338, 5.386, 10.053], [5.708, 2.377, 9.76], [8.535, 6.635, 10.735], [3.481, 9.334, 22.555], [3.476, 4.733, 17.042], [2.051, 3.657, 17.925], [5.329, 0.569, 16.893], [1.732, 2.933, 22.125], [1.733, 8.182, 22.122], [0.155, 4.698, 17.216], [6.984, 6.893, 22.491], [4.943, 3.426, 17.496], [3.481, 5.518, 21.024], [5.232, 8.182, 22.123], [6.928, 8.25, 18.597], [0.596, 3.384, 15.298], [9.34, 3.911, 13.632], [6.789, 5.762, 18.907], [10.486, 0.269, 21.024], [0.062, 0.733, 15.356], [5.177, 5.975, 16.74], [10.48, 4.084, 22.548], [5.231, 9.649, 20.735], [1.554, 1.816, 18.405], [5.412, 1.788, 18.484], [5.188, 7.183, 18.407], [10.122, 9.557, 16.701], [4.378, 4.134, 13.56], [10.369, 8.252, 18.348], [10.483, 6.894, 22.491], [3.483, 1.644, 22.497], [1.733, 4.398, 20.733], [9.247, 2.096, 14.663], [3.599, 10.009, 17.072], [8.734, 9.653, 20.731], [1.734, 1.671, 20.543], [8.735, 6.924, 20.537], [8.732, 2.931, 22.118], [10.483, 9.336, 22.549], [8.655, 1.74, 18.178], [6.979, 4.082, 22.544], [5.229, 1.67, 20.537], [6.983, 1.643, 22.488], [8.638, 7.065, 18.391], [1.735, 7.332, 18.46], [5.232, 6.921, 20.539], [8.484, 0.282, 16.748], [5.23, 2.932, 22.118], [8.732, 4.401, 20.73], [8.738, 1.673, 20.535], [10.482, 5.518, 21.023], [1.735, 6.92, 20.539], [6.982, 0.266, 21.022], [10.485, 0.446, 18.607], [3.482, 4.085, 22.55], [1.792, 8.855, 16.84], [6.981, 5.518, 21.022], [3.482, 0.267, 21.028], [0.093, 5.821, 18.93], [8.266, 2.813, 16.274], [7.124, 2.96, 18.667], [3.536, 5.877, 18.897], [3.495, 0.726, 18.865], [1.735, 9.646, 20.731], [8.734, 8.184, 22.119], [6.998, 0.441, 18.881], [3.482, 6.893, 22.494], [10.482, 1.643, 22.494], [5.23, 4.399, 20.728], [3.543, 8.476, 18.55], [6.983, 9.334, 22.548], [5.617, 5.568, 14.033], [2.362, 1.174, 16.695], [8.537, 8.238, 16.554], [10.256, 2.946, 18.225], [6.893, 4.417, 17.343], [3.342, 4.047, 15.192], [2.714, 9.986, 14.821], [4.728, 0.013, 12.368], [8.049, 4.433, 12.49], [2.27, 0.3, 10.575], [8.67, 5.371, 17.348], [1.884, 1.47, 14.672], [6.298, 6.624, 12.632], [3.287, 2.082, 13.175], [5.656, 2.705, 12.861], [4.788, 7.222, 14.91], [6.887, 9.626, 17.169], [0.636, 1.877, 12.946], [9.408, 7.302, 14.989], [1.784, 6.026, 16.97]]}, "structure_after_r2SCAN": {"cell_angstrom": [10.5, 10.5, 28.0], "elements": "O O O O O O O O O Si O O Si Si O Si Si Si O O O O O O O Si O O O O O Si O O O O O O O O O O Si Si Si O Si O O O Si O O O Si Si O O Si Si Si O Si O Si Si O O Si O Si Si O Hf O O Hf Hf Hf O O Hf Hf O O O O Hf O O O O Hf Hf Hf Hf Hf O O O O Hf Hf O O O Hf O Hf O O O Hf Hf O O Hf O O Hf O Hf O O O Hf Hf O O O O O O Hf O O O O O O O O O O Sc O O O Li Li O Sc Li O O Sc Sc O Li O", "tags": "0110111011010100010100100010011100100001110011011111110100010000010011112111221212211112112211111122211222221222112122222212122111112212221211111111111111111111", "positions_angstrom": [[2.528, 2.356, 7.988], [3.245, 8.903, 10.834], [7.331, 6.92, 9.658], [9.384, 2.866, 5.715], [9.363, 2.715, 10.979], [4.843, 8.881, 16.307], [7.952, 6.299, 12.134], [5.701, 1.542, 8.373], [4.375, 1.97, 10.621], [1.98, 8.089, 10.138], [9.777, 0.232, 5.984], [1.545, 6.849, 11.047], [1.121, 2.605, 8.762], [1.617, 8.911, 14.968], [4.651, 5.591, 5.445], [5.046, 5.304, 8.599], [5.757, 1.38, 6.76], [9.781, 9.463, 10.009], [10.267, 6.33, 7.8], [1.042, 4.209, 11.253], [6.161, 8.542, 8.103], [0.676, 4.146, 8.605], [9.734, 5.959, 15.205], [8.3, 8.687, 6.433], [2.06, 7.514, 8.586], [2.782, 2.344, 6.369], [4.969, 8.105, 12.93], [6.246, 7.569, 5.66], [6.214, 5.723, 7.568], [0.941, 9.396, 10.156], [2.58, 7.685, 14.602], [1.722, 5.5, 11.939], [2.756, 3.814, 5.681], [6.211, 10.37, 6.286], [7.004, 1.924, 10.556], [10.495, 1.789, 7.92], [9.468, 9.701, 8.439], [2.093, 6.323, 6.276], [4.251, 1.66, 6.147], [5.802, 8.885, 10.613], [1.23, 1.95, 10.251], [9.391, 8.036, 10.627], [6.706, 8.83, 6.606], [8.045, 3.649, 6.301], [4.652, 9.104, 11.74], [9.046, 0.13, 10.831], [3.29, 5.213, 6.264], [0.87, 5.642, 13.291], [0.02, 8.885, 14.72], [4.798, 6.646, 9.498], [4.509, 1.731, 12.257], [5.578, 4.009, 9.455], [8.132, 1.434, 12.985], [3.281, 5.218, 12.158], [1.117, 7.121, 7.315], [8.342, 1.498, 11.393], [1.428, 1.684, 5.72], [7.371, 4.934, 5.473], [9.78, 4.975, 8.567], [0.411, 2.753, 11.494], [6.162, 5.963, 5.962], [6.855, 2.518, 6.325], [9.676, 9.382, 6.868], [8.59, 4.231, 7.741], [10.389, 1.69, 6.289], [6.005, 7.766, 9.477], [3.717, 4.89, 7.794], [0.492, 8.458, 6.623], [-0.232, 4.875, 14.181], [9.311, 5.405, 10.043], [5.682, 2.394, 9.741], [8.518, 6.673, 10.711], [3.144, 9.716, 22.35], [3.111, 5.037, 16.852], [1.726, 3.993, 17.788], [5.013, 0.908, 16.687], [1.395, 3.315, 21.92], [1.396, 8.564, 21.918], [-0.221, 5.027, 17.021], [6.647, 7.275, 22.287], [4.617, 3.779, 17.325], [3.144, 5.9, 20.82], [4.895, 8.563, 21.919], [6.599, 8.628, 18.379], [0.284, 3.664, 15.212], [9.123, 4.014, 13.435], [6.45, 6.135, 18.7], [10.149, 0.65, 20.819], [-0.107, 1.031, 15.294], [4.794, 6.302, 16.578], [10.143, 4.466, 22.344], [4.894, 10.03, 20.531], [1.224, 2.154, 18.226], [5.083, 2.134, 18.282], [4.858, 7.544, 18.221], [9.826, 9.89, 16.51], [4.261, 4.237, 13.55], [10.05, 8.601, 18.152], [10.146, 7.276, 22.286], [3.147, 2.026, 22.293], [1.396, 4.78, 20.528], [9.005, 2.3, 14.631], [3.294, 10.33, 16.894], [8.398, 10.034, 20.527], [1.398, 2.053, 20.338], [8.399, 7.305, 20.332], [8.395, 3.313, 21.913], [10.146, 9.718, 22.344], [8.326, 2.101, 17.992], [6.642, 4.464, 22.34], [4.892, 2.051, 20.332], [6.646, 2.024, 22.284], [8.305, 7.445, 18.193], [1.411, 7.637, 18.247], [4.895, 7.302, 20.335], [8.186, 0.678, 16.46], [4.894, 3.314, 21.914], [8.395, 4.783, 20.525], [8.401, 2.054, 20.331], [10.145, 5.899, 20.818], [1.398, 7.302, 20.335], [6.646, 0.648, 20.818], [10.141, 0.794, 18.412], [3.145, 4.467, 22.346], [1.488, 9.154, 16.651], [6.644, 5.9, 20.818], [3.145, 0.649, 20.824], [-0.232, 6.177, 18.724], [7.978, 3.199, 16.129], [6.79, 3.321, 18.47], [3.179, 6.227, 18.684], [3.186, 1.066, 18.686], [1.398, 10.028, 20.526], [8.397, 8.566, 21.915], [6.689, 0.8, 18.655], [3.145, 7.275, 22.29], [10.146, 2.025, 22.29], [4.893, 4.781, 20.524], [3.214, 8.821, 18.367], [6.646, 9.716, 22.344], [5.424, 5.697, 14.084], [2.111, 1.517, 16.559], [8.223, 8.598, 16.344], [9.929, 3.296, 18.066], [6.556, 4.774, 17.145], [3.04, 4.131, 15.056], [2.474, 10.294, 14.698], [4.693, 0.116, 12.316], [7.884, 4.425, 12.216], [2.239, 0.345, 10.645], [8.333, 5.755, 17.168], [1.725, 1.809, 14.578], [6.282, 6.708, 12.754], [3.194, 2.192, 13.067], [5.574, 2.827, 12.818], [4.511, 7.464, 14.81], [6.581, 9.987, 16.93], [0.516, 2.038, 12.902], [9.128, 7.622, 14.79], [1.426, 6.335, 16.73]]}, "run_times": ["melt and quench of 2 cells with the learned potential PET-MAD, 64 runs (160 atoms): 2,253 to 5,041 s each on 4 vCPUs (AMD EPYC, Intel Xeon).", "r²SCAN relaxation, 128 runs (160 atoms): 98 to 742 s each on 16 vCPUs (AMD EPYC, Intel Xeon).", "HSE06 single point, 4 runs (160 atoms): 437 to 565 s each on 16 vCPUs (AMD EPYC)."]}